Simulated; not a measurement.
{"formula": "Y4Sb3Te", "space_group": "Pmmm", "property": "orbital make-up of the electronic states", "method": {"name": "r²SCAN+rVV10, with Löwdin's projections of the states", "program": "our DFT code", "known_error": "In our tests on 61 crystals, our DFT code and VASP agreed within 0.05 eV on a centre and 1 point on a share nine times in ten, but another choice of orbitals often changes a share by 10 to 60% of itself, and typically moves a centre by 0.1 eV, or by 0.3 for an early metal's d and 0.7 for a metal's p."}, "notes": ["Our DFT code projects the states on free atoms' orbitals, made orthogonal by Löwdin's method, and our own script averages over energy, so counts and shares are approximate.", "A shell's centre is the mean energy of the middle 80% of its filled states, over all its element's atoms, and its marks are the means around their 10% and 90% points. Its count includes its share of the bonds, so a formally empty shell has one too.", "Energies are from the Fermi level, and states are counted down to −17 eV. A shell may have gaps between its marks, so its centre is a mean and needn't be a level. Weight in a distant band can pull a mark far out, and the centre too.", "Densities of states are of both spins, and are converged to about 5%, except beside narrow peaks and in dips. Those at the Fermi level are averaged over about 0.1 eV, so beside a steep edge they take in its tail.", "The rest of the states lies in shells that aren't named, such as most elements' outer s, or in no orbital, as between the atoms. Most metals' empty p shells aren't projected on, so their neighbours' counts and shares take in part of that weight.", "The d shell of Y is wide enough to take in part of the neighbours' states, so its weight in the filled states and at the Fermi level can be too high.", "These states are calculated without spin–orbit coupling, which would split Sb 5p and Te 5p."], "values": {"filled_shells": {"Y 4d": {"electrons_per_atom": 2.0, "centre_eV": -3.2, "lower_mark_eV": null, "upper_mark_eV": -1.0}, "Sb 5s": {"electrons_per_atom": 1.5, "centre_eV": -9.72, "lower_mark_eV": -10.2, "upper_mark_eV": -9.0}, "Sb 5p": {"electrons_per_atom": 3.9, "centre_eV": -2.83, "lower_mark_eV": -4.3, "upper_mark_eV": -1.8}, "Te 5s": {"electrons_per_atom": 1.6, "centre_eV": -12.64, "lower_mark_eV": -12.8, "upper_mark_eV": -12.2}, "Te 5p": {"electrons_per_atom": 4.6, "centre_eV": -4.32, "lower_mark_eV": -5.2, "upper_mark_eV": -2.8}}, "states_at_the_fermi_level_per_eV_per_atom": 0.25, "mean_states_per_eV_per_atom_in_ranges_from_the_fermi_level": {"−1.5 to 0 eV": 0.14, "−0.3 to 0 eV": 0.21, "0 to 0.3 eV": 0.3, "0 to 1.5 eV": 0.56}, "shares_at_the_fermi_level_percent": {"Y 4d": 81, "Sb 5p": 11, "Te 5p": 3, "the rest": 5}, "states_at_the_fermi_level_per_eV_per_atom_of_its_element": {"Y 4d": 0.4, "Sb 5s": 0.002, "Sb 5p": 0.071, "Te 5s": 0.002, "Te 5p": 0.053}}, "structure": {"cell": {"a": 4.365, "b": 6.171, "c": 8.731}, "sites": [["Y", "1a", 0, 0, 0], ["Y", "1c", 0, 0, 0.5], ["Y", "2t", 0.5, 0.5, 0.2419], ["Sb", "1e", 0, 0.5, 0], ["Sb", "2s", 0.5, 0, 0.2518], ["Te", "1g", 0, 0.5, 0.5]], "relaxed_in": "r²SCAN+rVV10", "starting_structure": "a calculated one from the Alexandria database"}, "ground_state": {"method": "r²SCAN+rVV10", "program": "our DFT code", "energy_above_hull_meV_per_atom": 2, "magnetic_order": "none"}, "notes_on_the_results": {"notes": ["Part of Y 4d lies far down, among the s bands, which pull its lower mark down to −8.2 eV, so that isn't given as a value.", "Within 1.5 eV of the Fermi level the density of states, per eV and atom and averaged over about 0.1 eV, is highest (0.99) at the upper end of that range. Within 1.5 eV of the Fermi level it is lowest (0.066) at −0.90 eV."]}, "run_times": {"this_property": ["Our DFT code, r²SCAN+rVV10 single point with density of states (8 atoms, 192 k-points, 1,320-point k-mesh for the density of states): 23 s on 16 vCPUs (AMD EPYC)."]}}